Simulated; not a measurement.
{"formula": "CaZrCl6", "space_group": "C2/m", "property": "electric field gradients and quadrupole couplings", "method": {"name": "r²SCAN+rVV10", "program": "dft", "known_error": "In our tests on 74 crystals, 83 quadrupole couplings of various elements lay typically 10% from the measured ones, and within 25% four times in five, though small ones can be far off."}, "notes": ["The gradients are for atoms at rest. Vzz is the tensor's principal value of largest size. A coupling is the size of eQVzz/h, for the isotope's tabulated quadrupole moment Q (Stone, IAEA, INDC(NDS)-0833, 2021). A site's number counts its element's sites in the structure's order.", "The remaining notes are on the crystal's structure and ground state.", "The gap of a halide in r²SCAN+rVV10 is typically 25 to 35% too narrow, by our tests."], "caution": "Some of these results are doubtful; see the notes after them.", "values": {"sites": {"Ca": {"Vzz_1e21_V_per_m2": -1.49, "asymmetry": 0.08, "isotope": "43Ca", "quadrupole_coupling_size_MHz": 1.47, "highest_NQR_line_MHz": 0.315}, "Zr": {"Vzz_1e21_V_per_m2": -1.16, "asymmetry": 0.2, "isotope": "91Zr", "quadrupole_coupling_size_MHz": 4.94, "highest_NQR_line_MHz": 1.47}, "Cl1": {"Vzz_1e21_V_per_m2": 8.8, "asymmetry": 0.02, "Vzz_axis": "along its bonds to Ca and Zr", "isotope": "35Cl", "quadrupole_coupling_size_MHz": 17.4, "highest_NQR_line_MHz": 8.69}, "Cl2": {"Vzz_1e21_V_per_m2": 5.25, "asymmetry": 0.99, "isotope": "35Cl", "quadrupole_coupling_size_MHz": 10.4, "highest_NQR_line_MHz": 5.97}}}, "structure": {"cell": {"a": 6.51, "b": 10.834, "c": 6.433, "beta": 106.38}, "sites": [["Ca", "2a", 0, 0, 0], ["Zr", "2d", 0, 0.5, 0.5], ["Cl", "4i", 0.2519, 0, 0.7264], ["Cl", "8j", 0.2204, 0.3399, 0.7363]], "relaxed_in": "r²SCAN+rVV10", "starting_structure": "a calculated one from the Alexandria database"}, "ground_state": {"method": "r²SCAN+rVV10", "program": "dft", "energy_above_hull_meV_per_atom": 15, "magnetic_order": "none"}, "notes_on_the_results": {"notes": ["By Löwdin's projections, Cl1's p orbital along the axis of Vzz holds 1.72 electrons, and the two across it 1.87 each on average; Cl2's p orbital along the axis of Vzz holds 1.75 electrons, and the two across it 1.84 each on average. These counts move charge from anions to cations, so they compare only between sites with like neighbours, and to about 0.03 electron. In our tests an imbalance of under 0.2 electron followed the gradient poorly.", "Where the asymmetry is near 1, Vzz's sign and axis say little.", "The remaining notes are on the crystal's structure and ground state.", "Another structure of this formula, one from Alexandria in space group R-3, lies 10 meV per atom below the crystal."]}, "run_times": {"this_property": ["r²SCAN+rVV10 single point with electric field gradients (8 atoms, 192 k-points): 8 s on 4 vCPUs (AMD EPYC).", "r²SCAN+rVV10 single point (8 atoms, 192 k-points): 10 s on 4 vCPUs (AMD EPYC).", "Together these used 72 vCPU-seconds."]}}